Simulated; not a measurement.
{"formula": "LaYInSn", "space_group": "Amm2", "property": "Mössbauer parameters", "of": {"nucleus": "119Sn"}, "method": {"name": "r²SCAN", "program": "dft", "known_error": "In our tests its isomer shifts missed 27 measured ones by 0.12 mm/s on average, and its splittings were typically a quarter off, and too large for tin(II)."}, "notes": ["The parameters are for atoms at rest. Velocities are for the γ ray of 23.87 keV. The splitting has the sign of eQVzz, for the excited level's tabulated quadrupole moment Q of −132 mb (Stone, IAEA, INDC(NDS)-0833, 2021).", "The hyperfine field rests on the calculated magnetic order, leaves out its orbital and dipolar parts, and isn't given as a value. At Sb in Pd₂MnSb it was 15% too large (Phys. Rev. C 13, OSTI 7362589).", "The isomer shift is against CaSnO₃ or SnO₂, from the density at the nucleus by a straight line that is fitted to the measured shifts of 27 sites. How well it ranks similar crystals hasn't been tested.", "Spin–orbit coupling is left out, which can move the gradients at and beside In and Sn. In our tests it moved some heavy elements' by next to nothing, and Bi's in Bi₂Se₃ by over half.", "The gradients are those of the magnetic state, whose order, uneven filling of the orbitals or slight distortion can give a site a gradient or an asymmetry that the structure's symmetry forbids."], "caution": "The crystal's structure or ground state is in some doubt; see the notes after the results.", "structure": {"cell": {"a": 4.411, "b": 4.682, "c": 11.765}, "sites": [["La", "2a", 0, 0, 0], ["Y", "2b", 0.5, 0, 0.275], ["In", "2b", 0.5, 0, 0.5576], ["Sn", "2a", 0, 0, 0.7234]], "relaxed_in": "r²SCAN", "starting_structure": "a calculated one from the Alexandria database"}, "values": {"sites": {"Sn": {"isomer_shift_mm_per_s": 1.83, "quadrupole_splitting_mm_per_s": 0.74, "Vzz_1e21_V_per_m2": -8.24, "asymmetry": 0.74, "Vzz_axis": "along b", "contact_hyperfine_field_T": null}}}, "ground_state": {"method": "r²SCAN", "program": "dft", "energy_above_hull_meV_per_atom": 64, "magnetic_order": "ferromagnetic", "kind_of_order_is_decided_in_this_method": false}, "notes_on_the_results": {"notes": ["At Sn the calculation gives a contact hyperfine field of −2.3 T, counted as positive along the crystal's net spin moment.", "By Löwdin's projections, Sn's valence shell holds 1.32 s and 3.10 p electrons, of which the p orbital along the axis of Vzz holds 1.14 electrons, and the two across it 0.98 each on average. These counts move charge from anions to cations, so they compare only between sites with like neighbours, and to about 0.03 electron. In our tests an imbalance of under 0.2 electron followed the gradient poorly. In a few test crystals an s electron was worth about +3.6 mm/s of shift, and a p electron −0.4.", "The remaining notes are on the crystal's structure and ground state.", "The magnetic order is undecided, since a rougher run with opposed spins, which are slight within the atomic spheres, ended near or below parallel spins and wasn't followed up. DFT often gives a metal weak moments that the real one lacks, so this one's may not be real."]}, "run_times": {"this_property": ["r²SCAN single point with electric field gradients, 2 runs (4 atoms, spin-polarised): 89 s (3,234 k-points) and 4.7 min (8,400 k-points) on 16 vCPUs (AMD EPYC).", "r²SCAN single point (4 atoms, 1,760 k-points, spin-polarised): 67 s on 16 vCPUs (AMD EPYC).", "Together these used 1.9 vCPU-hours."]}}